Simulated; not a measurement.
{"material": "amorphous TaYO₄ on GaSb", "family": "amorphous insulators on silicon, germanium and other cubic channels", "design": {"channel": "GaSb", "host": "Y", "guest": "Ta", "share": 0.5, "nitrogen": 0}, "what": "one cell of amorphous TaYO₄", "formula": "Ta16Y16O64", "method": "Quenched from the melt with the learned potential PET-MAD, which also gave the vibrations, and relaxed with its cell in r²SCAN (our DFT code). The gap with vibrations is from one snapshot, so its difference from the gap at rest is noisy. A gap is at Γ. It passes over one filled level for every 20 anions, and up to as many empty ones that are spread over fewer than ten atoms. The optical permittivity is from r²SCAN in VASP.", "check_against_measurements": {"summary": "This method failed its check, against internal photoemission from one group on 12 channels and photoemission from seven groups on silicon. Between channels, a change in the insulator's conduction edge over the channel's valence edge was 0.68 eV off (root mean square), where 0.5 was allowed and predicting no change gives 0.70. A change of insulator was 0.69 eV off for electrons, against 0.64, and 0.87 for holes, against 0.92. Without silica, both were about twice as far off as predicting no change. Against internal photoemission, the conduction edges of insulators other than silica lay 0.5 eV too low on silicon, on average, and 0.5 eV too high on germanium. Barriers for holes were 0.7 eV too high on average, and Al₂O₃'s and HfO₂'s on silicon 0.9 to 2.3 eV too high. Nine of the alloy channels weren't compared, SiGe among them. The channel's gap, which the barrier for electrons subtracts, is unchecked, as are the density, the permittivity and the bonds.", "properties": {}}, "caveats": ["By our own rule, a cell is partly crystallised if its cations' strongest Bragg peak is over half a perfect crystal's. Glassy ones have 0.15 to 0.4 of it, and some lie between.", "The hybrid's gaps of these glasses can miss those of real films by about 2 eV either way. Silica's is 9.9 eV against a measured 8.9 (Afanas'ev and Stesmans, 2000)."], "quench_ps": 14.4, "partly_crystallised": false, "density_g_cm3": 6.134, "optical_permittivity_zz": 3.623, "gap_ev": {"r2scan": 4.217, "hse06": 5.28, "dielectric_dependent_pbe0": 6.288, "dielectric_dependent_pbe0_with_vibrations": 6.096}, "cations": {"Ta": {"anions_around": 5.375, "median_bond_angstrom": 1.952}, "Y": {"anions_around": 6.812, "median_bond_angstrom": 2.324}}, "largest_force_left_ev_angstrom": 0.046, "structure_from_learned_potential": {"lattice_angstrom": [[11.286, 0.0, 0.0], [0.0, 11.286, 0.0], [0.0, 0.0, 11.286]], "sites_fractional": [["O", 0.6705, 0.0221, 0.9855], ["Ta", 0.1841, 0.2412, 0.8374], ["O", 0.9369, 0.4911, 0.1371], ["O", 0.369, 0.4542, 0.7481], ["Y", 0.3838, 0.3336, 0.2838], ["O", 0.8749, 0.4612, 0.8676], ["O", 0.4539, 0.7389, 0.6006], ["Y", 0.167, 0.4283, 0.4691], ["O", 0.0825, 0.85, 0.4458], ["O", 0.5243, 0.478, 0.3102], ["O", 0.2732, 0.2515, 0.1454], ["O", 0.7693, 0.4705, 0.3599], ["O", 0.9502, 0.7573, 0.7299], ["O", 0.3239, 0.272, 0.913], ["Ta", 0.8386, 0.8347, 0.819], ["Ta", 0.7754, 0.9427, 0.1002], ["O", 0.7104, 0.2944, 0.953], ["O", 0.479, 0.6752, 0.074], ["Y", 0.3719, 0.2212, 0.5724], ["O", 0.7183, 0.6693, 0.6581], ["O", 0.815, 0.6817, 0.2676], ["O", 0.4129, 0.0846, 0.2396], ["Y", 0.4525, 0.5712, 0.4875], ["Y", 0.4987, 0.3479, 0.8638], ["Ta", 0.7564, 0.5599, 0.7956], ["O", 0.2013, 0.8919, 0.6315], ["O", 0.1028, 0.5047, 0.648], ["O", 0.8245, 0.9133, 0.528], ["O", 0.6829, 0.0699, 0.6406], ["O", 0.6761, 0.0776, 0.2201], ["O", 0.6642, 0.8393, 0.1469], ["O", 0.8959, 0.9976, 0.7792], ["Y", 0.3325, 0.0915, 0.0409], ["Ta", 0.6599, 0.1848, 0.0612], ["O", 0.5323, 0.2042, 0.4354], ["Y", 0.593, 0.6857, 0.2319], ["O", 0.3646, 0.3947, 0.4864], ["O", 0.0114, 0.2579, 0.1886], ["Y", 0.9073, 0.8159, 0.3695], ["Y", 0.9687, 0.3743, 0.7248], ["O", 0.615, 0.461, 0.5413], ["O", 0.5588, 0.9341, 0.4108], ["O", 0.7779, 0.6913, 0.8951], ["O", 0.2204, 0.259, 0.3709], ["Y", 0.9013, 0.341, 0.0281], ["O", 0.1995, 0.2532, 0.6732], ["O", 0.6854, 0.8766, 0.7671], ["O", 0.8757, 0.954, 0.2362], ["Y", 0.8738, 0.1467, 0.285], ["Ta", 0.8531, 0.065, 0.6112], ["Y", 0.6262, 0.8485, 0.5768], ["O", 0.8486, 0.2274, 0.6788], ["O", 0.9023, 0.6443, 0.4857], ["Y", 0.6813, 0.2763, 0.5823], ["O", 0.2224, 0.6208, 0.4619], ["Ta", 0.2417, 0.6464, 0.2888], ["Y", 0.0831, 0.7053, 0.5892], ["O", 0.5248, 0.236, 0.7089], ["Ta", 0.5445, 0.0724, 0.3304], ["O", 0.8489, 0.1178, 0.0666], ["Ta", 0.1404, 0.0007, 0.4977], ["Ta", 0.1472, 0.1823, 0.2337], ["O", 0.4027, 0.685, 0.324], ["O", 0.1311, 0.4112, 0.8538], ["Y", 0.0106, 0.0485, 0.9566], ["Ta", 0.3485, 0.8305, 0.6916], ["O", 0.8875, 0.8821, 0.9843], ["Ta", 0.9322, 0.5533, 0.2854], ["Ta", 0.2347, 0.5338, 0.7888], ["Ta", 0.6614, 0.4155, 0.2338], ["O", 0.8154, 0.4675, 0.6457], ["O", 0.2407, 0.6807, 0.7026], ["O", 0.615, 0.4973, 0.8299], ["O", 0.0136, 0.2315, 0.8916], ["Ta", 0.3508, 0.7507, 0.0174], ["O", 0.0007, 0.4341, 0.3831], ["O", 0.3813, 0.9097, 0.0497], ["Y", 0.5811, 0.0476, 0.8013], ["O", 0.6737, 0.5279, 0.1255], ["O", 0.0678, 0.0772, 0.3538], ["O", 0.2371, 0.7311, 0.1418], ["O", 0.0591, 0.6662, 0.2909], ["Ta", 0.7462, 0.5726, 0.5149], ["O", 0.2551, 0.4872, 0.2642], ["O", 0.3734, 0.8059, 0.8498], ["O", 0.6357, 0.6817, 0.443], ["O", 0.2717, 0.611, 0.9286], ["O", 0.2913, 0.0632, 0.4912], ["O", 0.0276, 0.075, 0.5921], ["O", 0.7723, 0.2905, 0.1835], ["O", 0.5151, 0.1678, 0.9656], ["O", 0.8085, 0.1581, 0.4642], ["O", 0.1427, 0.0585, 0.1139], ["O", 0.4549, 0.9635, 0.6819], ["O", 0.1923, 0.0774, 0.8806], ["O", 0.5519, 0.2879, 0.1672]]}, "structure_after_r2scan": {"lattice_angstrom": [[11.257, -0.004, -0.199], [-0.004, 11.493, -0.079], [-0.199, -0.079, 11.182]], "sites_fractional": [["O", 0.6685, 0.0207, 0.9838], ["Ta", 0.1856, 0.2468, 0.8376], ["O", 0.9334, 0.4871, 0.1403], ["O", 0.3701, 0.4632, 0.7643], ["Y", 0.388, 0.334, 0.2879], ["O", 0.8767, 0.46, 0.8725], ["O", 0.4555, 0.7327, 0.6005], ["Y", 0.1724, 0.4306, 0.4724], ["O", 0.0699, 0.8505, 0.4423], ["O", 0.5275, 0.4739, 0.3101], ["O", 0.274, 0.2485, 0.151], ["O", 0.7706, 0.4728, 0.3596], ["O", 0.9555, 0.7638, 0.7266], ["O", 0.3269, 0.276, 0.917], ["Ta", 0.8414, 0.8347, 0.8154], ["Ta", 0.7763, 0.9428, 0.0981], ["O", 0.7087, 0.2886, 0.9495], ["O", 0.4765, 0.6847, 0.0728], ["Y", 0.363, 0.2187, 0.563], ["O", 0.7189, 0.6699, 0.66], ["O", 0.8132, 0.6768, 0.2645], ["O", 0.418, 0.0792, 0.2371], ["Y", 0.4574, 0.5694, 0.4868], ["Y", 0.5028, 0.3463, 0.8619], ["Ta", 0.7606, 0.5612, 0.799], ["O", 0.2012, 0.8854, 0.6287], ["O", 0.1044, 0.507, 0.6492], ["O", 0.8161, 0.9157, 0.5299], ["O", 0.6812, 0.0757, 0.6453], ["O", 0.6787, 0.0769, 0.2155], ["O", 0.6719, 0.8374, 0.1487], ["O", 0.8938, 0.0003, 0.7778], ["Y", 0.3334, 0.0961, 0.0413], ["Ta", 0.6605, 0.1825, 0.0597], ["O", 0.5279, 0.2049, 0.4331], ["Y", 0.5984, 0.6822, 0.228], ["O", 0.3697, 0.3976, 0.4918], ["O", 0.0148, 0.2575, 0.1925], ["Y", 0.8899, 0.8177, 0.3712], ["Y", 0.9692, 0.377, 0.7255], ["O", 0.6229, 0.4608, 0.5408], ["O", 0.5632, 0.937, 0.4081], ["O", 0.7871, 0.6953, 0.8951], ["O", 0.2308, 0.2557, 0.3803], ["Y", 0.9006, 0.3385, 0.0297], ["O", 0.1989, 0.258, 0.6717], ["O", 0.6871, 0.8785, 0.7646], ["O", 0.8779, 0.9563, 0.2378], ["Y", 0.8757, 0.1463, 0.2849], ["Ta", 0.8482, 0.066, 0.6122], ["Y", 0.6198, 0.8449, 0.5758], ["O", 0.8504, 0.2326, 0.668], ["O", 0.9034, 0.6455, 0.4831], ["Y", 0.673, 0.2713, 0.5789], ["O", 0.227, 0.619, 0.4623], ["Ta", 0.244, 0.6404, 0.2884], ["Y", 0.0829, 0.7054, 0.5838], ["O", 0.5182, 0.2356, 0.7046], ["Ta", 0.5521, 0.073, 0.3289], ["O", 0.8487, 0.1183, 0.0666], ["Ta", 0.1339, 0.9957, 0.5001], ["Ta", 0.1495, 0.1795, 0.2378], ["O", 0.4065, 0.6773, 0.3243], ["O", 0.1338, 0.4127, 0.8551], ["Y", 0.0103, 0.054, 0.9537], ["Ta", 0.3496, 0.8227, 0.6903], ["O", 0.8892, 0.8882, 0.9819], ["Ta", 0.9335, 0.5535, 0.2886], ["Ta", 0.2315, 0.5378, 0.7909], ["Ta", 0.6618, 0.4134, 0.2316], ["O", 0.8266, 0.4813, 0.6498], ["O", 0.244, 0.6783, 0.6989], ["O", 0.6214, 0.4936, 0.8288], ["O", 0.0148, 0.2358, 0.8924], ["Ta", 0.3433, 0.7558, 0.0191], ["O", 0.0017, 0.4367, 0.389], ["O", 0.3626, 0.9135, 0.0498], ["Y", 0.5778, 0.0458, 0.7991], ["O", 0.6661, 0.5227, 0.1213], ["O", 0.0681, 0.0803, 0.3563], ["O", 0.2356, 0.7307, 0.146], ["O", 0.0619, 0.6598, 0.2915], ["Ta", 0.7493, 0.5733, 0.5163], ["O", 0.2573, 0.4829, 0.2649], ["O", 0.3767, 0.8046, 0.8506], ["O", 0.6392, 0.6824, 0.4416], ["O", 0.2523, 0.6257, 0.9303], ["O", 0.2849, 0.0562, 0.4946], ["O", 0.0237, 0.0712, 0.5931], ["O", 0.7728, 0.2895, 0.1835], ["O", 0.5138, 0.1641, 0.9616], ["O", 0.7944, 0.1507, 0.4576], ["O", 0.1423, 0.0603, 0.1164], ["O", 0.4572, 0.9529, 0.677], ["O", 0.1911, 0.0857, 0.8804], ["O", 0.5525, 0.284, 0.1665]]}, "run_times": ["r²SCAN and HSE06 on the channel's crystal in our DFT code (8 atoms): 64 s on 16 vCPUs (AMD EPYC).", "melt, quench and vibrations of the glass with PET-MAD, 6 runs (96 atoms): 1,339 to 1,531 s each on 4 vCPUs (AMD EPYC).", "r²SCAN relaxation of the glass in our DFT code, 6 runs (96 atoms): 94 to 526 s each on 16 vCPUs (AMD EPYC, Intel Xeon).", "levels of the glass in our DFT code, once with HSE06 and twice with dielectric-dependent PBE0, 6 runs (96 atoms): 187 to 313 s each on 16 vCPUs (AMD EPYC, Intel Xeon).", "melt and quench of the insulator on the channel with PET-MAD, 10 runs (250 atoms): 611 to 1,445 s each on 16 vCPUs (AMD EPYC, Intel Xeon).", "r²SCAN relaxation of the stack in our DFT code, 10 runs (250 atoms): 317 to 1,042 s each on 16 vCPUs (AMD EPYC, Intel Xeon)."]}